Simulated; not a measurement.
{"material": "amorphous Zn₆₅Zr₂₈Ga₇ oxide", "nominal_atomic_percent": {"Ga": 3.02, "O": 56.8, "Zn": 28.08, "Zr": 12.1}, "how_its_cells_were_made": "The learned potential PET-MAD-S 1.6 cooled 6 melts of about 102 atoms (starting temperature 3300 to 3800 K) at 73 to 83 K/ps, with its pressure corrected to DFT's, to 45% of their starting temperature, and then to 300 K in a few ps. VASP, in r²SCAN+rVV10 without spin, then relaxed each glass's atoms and volume at 0 K. Springs kept the hot anions from pairing. So fast a quench leaves more disorder than a real glass has, and the composition may really crystallise or unmix.", "cell": "Number 1 of 6. One cell's values scatter about the glass's.", "atoms_in_the_cell": {"Ga": 4, "O": 58, "Zn": 28, "Zr": 12}, "structure": {"method": "A learned potential's quench, last relaxed in r²SCAN+rVV10 by our DFT code.", "cubic_cell_side_angstrom": 10.723, "positions_angstrom": {"Ga": [[5.77, 3.43, 0.16], [7.75, 6.03, 0.56], [2.77, 2.47, 1.08], [1.55, 4.16, 3.87]], "O": [[0.04, 5.31, 3.98], [1.87, 2.37, 10.23], [7.1, 2.85, 9.32], [2.36, 1.63, 7.32], [0.67, 8.15, 1.47], [4.89, 5.42, 6.45], [9.88, 3.17, 7.42], [10.17, 0.66, 5.89], [2.1, 6.34, 6.0], [3.1, 3.55, 4.84], [6.69, 7.96, 8.78], [3.95, 8.44, 5.76], [9.01, 8.45, 3.4], [0.2, 10.57, 3.38], [7.87, 10.01, 1.63], [4.9, 1.32, 4.17], [9.21, 2.89, 2.52], [2.54, 0.31, 4.75], [4.56, 2.02, 9.81], [8.33, 2.9, 5.16], [7.55, 4.9, 7.11], [3.18, 8.46, 3.24], [3.33, 0.77, 1.62], [6.87, 4.59, 1.2], [9.36, 8.67, 10.56], [6.58, 7.45, 0.69], [0.39, 3.08, 4.99], [5.2, 4.76, 9.6], [5.5, 9.58, 2.67], [7.41, 0.99, 6.96], [6.49, 2.03, 1.31], [2.11, 4.39, 8.12], [1.21, 5.13, 0.68], [7.85, 0.65, 3.97], [8.42, 5.87, 9.51], [1.21, 9.26, 6.93], [4.0, 7.69, 8.39], [4.92, 10.42, 7.78], [10.66, 0.32, 8.72], [6.05, 9.8, 5.28], [9.9, 5.9, 7.02], [10.02, 0.65, 0.93], [9.37, 5.96, 1.42], [5.27, 2.43, 6.94], [8.21, 5.49, 4.3], [4.15, 3.67, 1.44], [10.0, 3.44, 10.23], [1.55, 2.82, 2.46], [5.59, 10.35, 10.51], [2.62, 5.64, 3.15], [7.82, 0.02, 9.21], [3.78, 7.04, 0.54], [6.96, 7.43, 6.17], [9.17, 8.75, 7.56], [2.25, 9.84, 9.77], [5.38, 6.75, 3.7], [0.93, 7.23, 9.24], [6.1, 3.76, 4.23]], "Zn": [[1.76, 0.91, 3.03], [0.01, 6.76, 0.22], [5.15, 6.68, 9.75], [0.98, 6.04, 7.63], [3.7, 0.08, 10.43], [3.11, 4.72, 6.44], [3.55, 1.83, 5.76], [0.8, 10.09, 5.24], [3.1, 5.35, 1.22], [5.69, 4.22, 7.79], [9.7, 1.66, 4.12], [4.45, 3.23, 3.39], [10.69, 8.95, 9.03], [5.4, 0.55, 1.67], [10.37, 4.07, 1.5], [1.82, 7.29, 2.59], [0.63, 2.15, 6.68], [0.08, 1.54, 10.2], [3.5, 6.8, 4.56], [1.08, 4.19, 9.73], [7.59, 3.9, 2.88], [1.95, 10.65, 8.07], [8.33, 1.49, 1.4], [2.54, 7.94, 7.03], [4.95, 7.69, 2.01], [9.51, 6.6, 3.29], [2.68, 7.97, 9.94], [3.18, 2.77, 8.69]], "Zr": [[6.63, 1.86, 5.29], [6.32, 5.71, 5.08], [7.32, 9.54, 3.67], [7.33, 9.21, 10.49], [9.58, 4.42, 5.54], [4.16, 9.89, 4.29], [9.99, 9.56, 1.78], [9.11, 0.02, 7.48], [5.44, 8.64, 7.15], [8.66, 3.93, 8.76], [8.22, 6.94, 7.68], [6.09, 1.05, 8.67]]}}, "density": {"method": "The volume that VASP's r²SCAN+rVV10 gave after the learned potential's quench.", "known_error": "It was 4% from the measured density (root mean square) in 45 oxide glasses and dense films.", "g_per_cm3": 5.56}, "thermal_conductivity": {"method": "Calculated by the harmonic theory of Allen and Feldman, in r²SCAN+rVV10 without spin, by our plane-wave PAW DFT code. That relaxed the cell's atoms again at its volume, to 0.003 eV/Å, and found its force constants by perturbation theory, at 500 eV and Γ. They were interpolated to 4×4×4 wavevectors, with the long-ranged forces of the Born charges. A mode's diffusivity sums its couplings to the others by the heat flux, and we gave that sum's delta function a Gaussian's standard deviation of 0.95 meV, which is four spacings of the lower half of the modes. The modes have Bose–Einstein statistics, and the structure is frozen at every temperature. Anharmonicity, the long free paths of sound waves, any electrons' heat and a film's interfaces are left out.", "known_error": "It usually reads low, and it failed its check on films. For about 55 bulk oxide glasses at room temperature, it gave a median 0.8 of the measured value, and 0.65 to 1.1 for eight in ten. About a quarter of those were measured as diffusivities, which we multiplied by our own heat capacities. For 19 oxide and nitride films the median was 0.8 too, but that range was 0.5 to 1.6, and it predicted the changes between one laboratory's films no better than assuming none. In–Zn and In–Ga–Zn oxides read 0.45 to 0.75, and no oxide of Hf or Zr could be checked. Other temperatures are nearly unchecked, and the cold values can be much lower still, as Si₃N₄'s was at 100 K.", "at_300_k_w_per_m_k": 0.901, "along_x_y_and_z_at_300_k_w_per_m_k": [0.908, 0.917, 0.878], "by_temperature_w_per_m_k": {"100 K": 0.496, "150 K": 0.66, "200 K": 0.771, "250 K": 0.848, "300 K": 0.901, "400 K": 0.966, "500 K": 1.0, "600 K": 1.02}}, "dielectric_response": {"method": "Perturbation theory in r²SCAN+rVV10 by our DFT code, on a shifted 2×2×2 mesh, with the ions' part from the harmonic modes at Γ. One soft mode can dominate that part in a cell.", "known_error": "These weren't themselves checked against measurements. In 356 oxide cells both constants were a median 2% above those of a method in VASP, whose static constant erred by about 25% against measured oxides. That one was 1.6 to 1.8 times too high for five of nine films with much La or Zr, and only 0.4 to 0.6 of the four highest measured constants, those of Nb₂O₅, SrTa₂O₆, LaLuO₃ and a bismuth borate.", "electronic_dielectric_constant": 4.28, "static_dielectric_constant": 17.8, "mean_born_charges_e": {"Ga": 3.07, "O": -2.29, "Zn": 2.2, "Zr": 4.9}}, "run_times": ["r²SCAN+rVV10 relaxation, perturbation theory with a field and Allen–Feldman sums in our DFT code (102 atoms): 709 s on 16 vCPUs (AMD EPYC)."]}